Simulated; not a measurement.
{"formula": "Hf2Co", "space_group": "Fd-3m", "property": "Bader charges", "method": {"name": "r²SCAN, with Bader's analysis of the density", "program": "our DFT code", "known_error": "In our tests on over 100 crystals, our DFT code's and VASP's mean charges of an element differed by 0.01 e in the median, and by about 0.3 e at most, in perchlorates, where our DFT code's match a calculation with all the electrons."}, "notes": ["Sites are numbered by element in the order of the structure's list, and are given only where an element's atoms differ by 0.05 e or more.", "A Bader charge is not an oxidation state: in a salt it's usually smaller, and in an alloy it also counts how the atoms share the space.", "Our own script averages the atoms' charges, and gives any maximum of the density on a bond between two like atoms of a non-metal or metalloid to those atoms.", "Electrons between the atoms, as in an electride, count as an atom's unless the density has a maximum there.", "The values leave out spin–orbit coupling.", "The remaining notes are on the crystal's structure and ground state.", "A real form can lie above another if it is made at high pressure or temperature. DFT can also misrank two forms, as r²SCAN puts rutile above anatase, and hcp Co above bcc.", "r²SCAN puts the magnetic metals Cr, Fe and Co too low in energy beside many of their compounds, so one that has been made can seem unstable, most of all where that element is among its competing phases."], "values": {"mean_charges_e": {"Hf": 0.97, "Co": -1.95}, "charges_of_unlike_sites_e": {"Hf1": 1.12, "Hf2": 0.93}, "mean_basin_volumes_Å3": {"Hf": 16.6, "Co": 20.3}}, "structure": {"origin_choice": 2, "cell": {"a": 11.963}, "sites": [["Hf", "16c", 0, 0, 0], ["Hf", "48f", 0.4372, 0.125, 0.125], ["Co", "32e", 0.2223, 0.2223, 0.2223]], "relaxed_in": "r²SCAN", "starting_structure": "a calculated one from the Materials Project"}, "ground_state": {"method": "r²SCAN", "program": "our DFT code", "energy_above_hull_meV_per_atom": 85, "magnetic_order": "none"}, "notes_on_the_results": {"notes": ["The remaining notes are on the crystal's structure and ground state.", "Another structure of this formula, one built by analogy in space group I4/mcm, lies 14 meV per atom below the crystal."]}, "run_times": {"this_property": ["Our DFT code, r²SCAN single point with Bader charges (24 atoms, 6×6×6 k-mesh): 2.1 min on 4 vCPUs (AMD EPYC)."]}}